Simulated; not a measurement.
{"formula": "Y2AgAuO4", "space_group": "P-6m2", "property": "refractive index and optical absorption", "method": {"name": "r²SCAN by independent particles, moved to HSE06's gap, without excitons, local fields, phonons or spin–orbit coupling", "program": "dft", "known_error": "In our tests on 54 crystals with direct gaps over 1.2 eV, it missed the refractive index measured below the gap by 3% on average, while Abbe numbers were about a quarter too high, and absorption near the edge was often only half the measured."}, "notes": ["If p, d or f levels of Au form a band edge, spin–orbit coupling mixes them, which can shrink the spread between polarisations.", "The onsets share the error of HSE06's gap. In our tests on 80 compounds of Cu or Ag, HSE06 missed the measured gap by 0.35 eV on average, and was usually too narrow.", "The remaining notes are on the crystal's structure and ground state.", "r²SCAN puts Cu's and Ag's filled d levels too high, so such a compound's gap is typically 0.8 to 1.5 eV too narrow, and can close.", "With spin–orbit coupling a gap in r²SCAN is usually too narrow, so it needn't be nearer the real one than the gap without."], "caution": "Some of these results are doubtful; see the notes after them.", "structure": {"cell": {"a": 3.529, "c": 12.233}, "sites": [["Ag", "1a", 0, 0, 0], ["Y", "2h", "1/3", "2/3", 0.2528], ["Au", "1f", "2/3", "1/3", 0.5], ["O", "2g", 0, 0, 0.1682], ["O", "2i", "2/3", "1/3", 0.3348]], "relaxed_in": "r²SCAN", "starting_structure": "a calculated one from the Open Quantum Materials Database"}, "values": {"refractive_index_at_long_wavelengths": 2.17, "electronic_permittivity": 4.73, "refractive_index_at_589_nm": 2.27, "refractive_index_at_589_nm_by_polarisation": {"across c": 2.32, "along c": 2.17}, "birefringence_at_long_wavelengths": 0.103, "birefringence_at_589_nm": 0.149, "abbe_number": 15, "onset_of_direct_absorption_at_1_per_μm_eV": 3.68, "onset_above_band_gap_eV": 0.24, "onset_of_direct_absorption_at_10_per_μm_eV": 3.99, "direct_absorption_at_589_nm_per_μm": 0, "efficiency_of_an_ideal_solar_cell_0.5_μm_thick_by_direct_absorption_percent": 0.6}, "ground_state": {"method": "r²SCAN", "program": "dft", "energy_above_hull_meV_per_atom": 51, "magnetic_order": "none"}, "notes_on_the_results": {"notes": ["Every transition is moved up by 0.63 eV, which makes the least direct gap 3.68 eV, as in HSE06. The band gap in HSE06 is 3.44 eV, and without phonons nothing is absorbed between the two.", "The transition across r²SCAN's least direct gap, at M, is allowed: its Kane energy 2|p|²/m is 2.62 eV, as a mean over polarisations (3.9 across c and 0.00 along c).", "Some polarisation reaches 1 per μm at 3.68 eV, and at 3.92 eV all of them do, a spread of 0.23 eV. By axis, it is first reached at 3.68 eV across c and 3.92 eV along c.", "Up to 11 eV, the mean ε₂, smoothed by 0.1 eV, has peaks of 7.6 at 4.6 eV, 4.4 at 6.4 eV and 4.4 at 9.0 eV.", "Spin–orbit coupling, which is left out, narrows the least direct gap by 0.25 eV, and may move the onsets by as much."]}, "run_times": {"this_property": ["HSE06 single point with band energies (8 atoms, 98 k-points, bands at 5 k-points): 14 s on 16 vCPUs (AMD EPYC).", "r²SCAN single point with independent-particle optics, 2 runs (8 atoms, 192 k-points): 11 s (1 k-point for the optics, 25 empty bands) and 2.8 min (38 empty bands, k·p interpolation between the k-points) on 4 vCPUs (AMD EPYC).", "Together these used 16 vCPU-minutes."]}}